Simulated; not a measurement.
{"formula": "LaY4S5", "space_group": "Immm", "property": "optical response and colour of a metal", "method": {"name": "r²SCAN", "program": "dft", "known_error": "In our tests on 21 metals, its reflectance near 633 nm missed the measured one by 4 percentage points in the median, but by 19 to 28 in copper, TiN and AuAl₂, and in an earlier test by 38 in VN."}, "notes": ["The spectrum is that of independent particles, without local fields or spin–orbit coupling. The free electrons' damping isn't calculated, but taken as 0.1 eV. The transitions between bands are smeared by 0.1 eV, and their lifetimes, which would smooth peaks and dips, are left out.", "A reflectance is a flat surface's at normal incidence, and the colour is that of its mirror reflection in daylight. They and ε are means over polarisations. The film is free-standing and has that mean ε, and the sunlight is AM1.5G. The sphere is far smaller than the wavelength, and a value for a range is a mean over photon energy.", "r²SCAN misplaces the f levels of La, so the transitions from or to them are unreliable.", "The lowest plasmon is taken as the first energy at which ε₁ rises through zero with an ε₂ under 2, or under 5 if that zero is sharp. The strongest peak of energy loss can lie far higher."], "values": {"unscreened_plasma_energy_of_free_electrons_eV": 6.11, "least_unscreened_plasma_energy_over_polarisations_eV": 5.94, "polarisation_of_plasmon_and_onset": "none, as they are those of the mean ε", "lowest_plasmon_eV": 2.97, "interband_onset_eV": null, "width_of_clear_window_above_plasmon_eV": 0.0, "reflectance_percent": {"450 nm": 35, "550 nm": 65, "633 nm": 81, "650 nm": 82}, "permittivity_at_633_nm": {"ε1": -6.2, "ε2": 2.1}, "interband_ε2": {"0.5 eV": 13, "0.75 eV": 4.3, "1 eV": 2.4, "1.25 eV": 1.9, "1.5 eV": 1.6, "2 eV": 1.6, "3 eV": 1.3, "5 eV": 3.2}, "plasmonic_quality_−ε1/ε2_at_633_nm": 3.0, "colour_CIELAB": {"L*": 85, "a*": 1, "b*": 32, "C*": 32}, "sunlight_absorbed_by_an_opaque_piece_percent": 25, "daylight_through_a_10_nm_film_percent": 76, "width_of_hyperbolic_range_eV": 0.0, "absorption_of_a_small_sphere_in_water_um2_per_um3": {"400 to 700 nm": 63, "700 to 1350 nm": 3.1}, "mean_interband_ε2_from_800_to_2500_nm": 3.5}, "structure": {"cell": {"a": 3.94, "b": 5.616, "c": 19.87}, "sites": [["La", "2a", 0, 0, 0], ["Y", "4i", 0, 0, 0.2025], ["Y", "4i", 0, 0, 0.4006], ["S", "2d", 0.5, 0, 0.5], ["S", "4j", 0.5, 0, 0.1075], ["S", "4j", 0.5, 0, 0.3011]], "relaxed_in": "r²SCAN", "starting_structure": "a calculated one from the Alexandria database"}, "ground_state": {"method": "r²SCAN", "program": "dft", "energy_above_hull_meV_per_atom": 18, "magnetic_order": "none"}, "notes_on_the_results": {"notes": ["The free electrons' plasma energy is 6.11 eV (5.9 along a, 6.3 along b and 6.1 along c). With the transitions between bands, the lowest plasmon lies at 2.97 eV, where the mean ε₁ rises through zero and ε₂, with the free electrons' part, is 1.4. By axis, the lowest plasmons are: 2.99 eV along a, 2.97 eV along b and 2.95 eV along c.", "The mean ε₂ of the transitions between bands is already over 1 at 0.3 eV, the lowest energy that is looked at, so no onset is given. But it falls under 1 higher up. Counting only energies below 5 eV, it stays there longest from 3.48 eV, and that stretch ends at 4.20 eV. It is over 1 at the plasmon, so no clear window, in which it would stay under 1, opens there.", "At 633 nm, depending on the polarisation, it reflects 82% along a, 78% along b and 82% along c, a contrast of 4 points.", "Between 0.5 and 5 eV, a small sphere of it in water absorbs with its most prominent peak at 2.27 eV, where its cross-section for each volume is 119 μm² per μm³ and ε is −3.5 + 1.9i for the polarisation that absorbs most. The sphere's plasmon needs ε₁ near −3.5 and a small ε₂."]}, "run_times": {"this_property": ["r²SCAN single point with independent-particle optics (10 atoms, 336 k-points, 84-point k-mesh for the optics, 140 bands, k·p interpolation between the k-points): 1.8 min on 4 vCPUs (AMD EPYC)."]}}